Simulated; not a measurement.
{"formula": "C13H18ClNO2", "space_group": "P-1", "property": "effective masses", "method": {"name": "r²SCAN+rVV10 without spin–orbit coupling or phonons, as the bare bands' conductivity masses, averaged over each edge's carriers at 300 K", "program": "The DFT code and BoltzTraP2 26.3.1"}, "notes": ["A carrier's mass is the harmonic mean over directions.", "The distance to the next band is the least at one k-point, among the states within 0.1 eV of the edge.", "Values are capped at 50 mₑ. A heavier mass is only rough, and the interpolation's noise can make it far too light.", "Coordinates of k are in the reciprocal axes of the conventional cell.", "The remaining notes are on the crystal's structure and ground state.", "In a crystal of molecules, the gap in r²SCAN+rVV10 was typically 35 to 45% narrower than by G₀W₀ in our tests."], "caution": "Some of these results are doubtful; see the notes after them.", "values": {"electron_mass_mₑ": 5.5, "electron_masses_by_direction_mₑ": {"at 12° from a": 2.4, "at 12° from c": 8.2, "normal to the ac plane": "over 50"}, "electron_density_of_states_mass_mₑ": 6.5, "effective_density_of_conduction_states_at_300_K_per_cm3": 4.1e+20, "conduction_bottom_at": "zone-boundary point k = (0, 0, 0.5)", "distance_to_the_next_conduction_band_eV": 0.05, "hole_mass_mₑ": 7.0, "hole_masses_by_direction_mₑ": {"at 22° from [10−1]": 2.9, "at 27° from [111]": 15, "at 9° from the normal to the ac plane": "over 50"}, "hole_density_of_states_mass_mₑ": 9.3, "effective_density_of_valence_states_at_300_K_per_cm3": 7.2e+20, "valence_top_at": "zone-boundary point k = (0.5, 0, −0.5)", "distance_to_the_next_valence_band_eV": 0.01}, "structure": {"cell": {"a": 5.464, "b": 7.309, "c": 16, "alpha": 84.07, "beta": 89.76, "gamma": 71.96}, "sites": [["C", "2i", 0.0334, 0.1831, 0.3382], ["C", "2i", 0.0735, 0.7096, 0.747], ["C", "2i", 0.0754, 0.642, 0.373], ["C", "2i", 0.1242, 0.2501, 0.1849], ["C", "2i", 0.1291, 0.1653, 0.7837], ["C", "2i", 0.132, 0.7233, 0.2242], ["C", "2i", 0.167, 0.7751, 0.5942], ["C", "2i", 0.1811, 0.2453, 0.6367], ["C", "2i", 0.2292, 0.6279, 0.3034], ["C", "2i", 0.2522, 0.7853, 0.0749], ["C", "2i", 0.2842, 0.1493, 0.7144], ["C", "2i", 0.3083, 0.7079, 0.1549], ["C", "2i", 0.4543, 0.7636, 0.0106], ["H", "2i", 0.0894, 0.5171, 0.9018], ["H", "2i", 0.0556, 0.8645, 0.0537], ["H", "2i", 0.0909, 0.8557, 0.5337], ["H", "2i", 0.1023, 0.0273, 0.3332], ["H", "2i", 0.1359, 0.7269, 0.9136], ["H", "2i", 0.1405, 0.3151, 0.0531], ["H", "2i", 0.1428, 0.5535, 0.7421], ["H", "2i", 0.1534, 0.5678, 0.4338], ["H", "2i", 0.201, 0.2236, 0.3567], ["H", "2i", 0.2121, 0.0889, 0.8438], ["H", "2i", 0.2072, 0.0949, 0.1809], ["H", "2i", 0.2396, 0.7521, 0.7657], ["H", "2i", 0.2326, 0.6213, 0.5852], ["H", "2i", 0.2824, 0.3069, 0.1963], ["H", "2i", 0.3355, 0.8156, 0.6114], ["H", "2i", 0.4305, 0.5418, 0.3104], ["H", "2i", 0.4849, 0.0624, 0.72], ["H", "2i", 0.5086, 0.6279, 0.171], ["O", "2i", 0.3111, 0.2966, 0.9654], ["O", "2i", 0.3798, 0.807, 0.9343], ["N", "2i", 0.0051, 0.3365, 0.1014], ["Cl", "2i", 0.3778, 0.2215, 0.5503]], "relaxed_in": "r²SCAN+rVV10", "starting_structure": "a measured one from the Crystallography Open Database"}, "ground_state": {"method": "r²SCAN+rVV10", "program": "dft", "energy_above_hull_meV_per_atom": 156, "magnetic_order": "none"}, "notes_on_the_results": {"notes": ["Electrons, whose edge lies at the zone-boundary point k = (0, 0, 0.5): 2.39 mₑ at 12° from a, 8.18 at 12° from c and 530 normal to the ac plane, with a harmonic mean of 5.52. Their density-of-states mass, with all bands and valleys, is 6.47 mₑ. At the edge's own wavevector, the next band lies 0.15 eV higher. Among the states within 0.1 eV of the edge, that vertical distance falls to about 0.05 eV.", "Holes, whose edge lies at the zone-boundary point k = (0.5, 0, −0.5): 2.85 mₑ at 22° from [10−1], 15.1 at 27° from [111] and 72 at 9° from the normal to the ac plane, with a harmonic mean of 6.96. Their density-of-states mass, with all bands and valleys, is 9.34 mₑ. At the edge's own wavevector, the next band lies 0.10 eV lower. Among the states within 0.1 eV of the edge, that vertical distance falls to about 0.01 eV.", "HSE06 puts the conduction bottom at zone-boundary point k = (0, 0.5, 0.5), so the electrons' masses may differ from these."], "on_the_method": {"known_error": "We have no test on crystals of molecules or on bands as narrow as its electrons' and holes', whose masses depend strongly on the functional, and whose real carriers often hop as small polarons."}}, "run_times": {"this_property": ["r²SCAN+rVV10 single point with band energies, 6 runs (70 atoms, 18 k-points): from 6 s (bands at 2 k-points) to 46 s (bands at 320 k-points) on 16 vCPUs (AMD EPYC), summing to 2.8 min.", "BoltzTraP2, band interpolation and Boltzmann transport (70 atoms, 6 bands, 437 irreducible k-points): 4 s on 4 vCPUs (AMD EPYC).", "Together these used 44 vCPU-minutes."]}}